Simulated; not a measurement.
{"formula": "Ca4RhAu2", "space_group": "R-3m", "property": "electric field gradients and quadrupole couplings", "method": {"name": "r²SCAN", "program": "dft", "known_error": "These runs use's own PAW data, which differ from the ground state's."}, "notes": ["The gradients are for atoms at rest. Vzz is the tensor's principal value of largest size. A coupling is the size of eQVzz/h, for the isotope's tabulated quadrupole moment Q (Stone, IAEA, INDC(NDS)-0833, 2021). A site's number counts its element's sites in the structure's order.", "Spin–orbit coupling is left out, which can move the gradients at and beside Au. In our tests it moved some heavy elements' by next to nothing, and Bi's in Bi₂Se₃ by over half."], "caution": "Some of these results are doubtful; see the notes after them.", "values": {"sites": {"Ca1": {"Vzz_1e21_V_per_m2": -1.81, "asymmetry": 0.0, "isotope": "43Ca", "quadrupole_coupling_size_MHz": 1.79, "highest_NQR_line_MHz": 0.383}, "Ca2": {"Vzz_1e21_V_per_m2": 1.8, "asymmetry": 0.0, "isotope": "43Ca", "quadrupole_coupling_size_MHz": 1.78, "highest_NQR_line_MHz": 0.381}, "Rh": {"Vzz_1e21_V_per_m2": 0.75, "asymmetry": 0.0}, "Au": {"Vzz_1e21_V_per_m2": -5.31, "asymmetry": 0.0, "Vzz_axis": "along c (towards a neighbouring Ca)", "isotope": "197Au", "quadrupole_coupling_size_MHz": 70.2, "highest_NQR_line_MHz": 35.1}}}, "structure": {"cell": {"a": 4.996, "c": 24.63}, "sites": [["Ca", "6c", 0, 0, 0.1219], ["Ca", "6c", 0, 0, 0.372], ["Rh", "3a", 0, 0, 0], ["Au", "6c", 0, 0, 0.2499]], "relaxed_in": "r²SCAN", "starting_structure": "a calculated one from the Alexandria database"}, "ground_state": {"method": "r²SCAN", "program": "dft", "energy_above_hull_meV_per_atom": 40, "magnetic_order": "none"}, "notes_on_the_results": {"notes": ["By Löwdin's projections in the DFT code, Au's d orbitals hold 9.68 electrons, and dxy + dx²−y² − (dxz + dyz)/2 − dz² is 0.00, with z along the axis of Vzz. These counts move charge from anions to cations, so they compare only between sites with like neighbours, and to about 0.03 electron. A positive imbalance makes Vzz more positive, but uneven p orbitals, which aren't counted, often outweigh it.", "The gradient at Au is less sure than the known error says. Those of linear gold(I) were 11 to 38% too small, and those of square-planar gold(III) up to 1.9 mm/s off, most of all where the measured one is near zero.", "At Ca1, Ca2 and Rh, a coarser mesh of k-points may change the gradient by up to a quarter, or by 0.04 × 10²¹ V/m² where it is small."]}, "run_times": {"this_property": ["r²SCAN single point with electric field gradients (7 atoms, 2,704 k-points): 2.4 min on 4 vCPUs (Intel Xeon).", "r²SCAN single point with electric field gradients on a coarser k-mesh as a check (7 atoms, 1,323 k-points): 40 s on 4 vCPUs (Intel Xeon).", "r²SCAN single point (7 atoms, 500 k-points): 20 s on 4 vCPUs (AMD EPYC).", "Together these used 14 vCPU-minutes."]}}